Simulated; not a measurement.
{"material": "amorphous C₆₃Si₃₂H₅ at 2.462 g/cm³", "nominal_atomic_percent": {"C": 63.0, "H": 5.0, "Si": 32.0}, "how_its_cells_were_made": "Learned potentials (NEPs) cooled 6 melts of about 105 atoms (starting temperature 3600 to 4000 K) at 8.8 to 130 K/ps, at the stated density. Of several coolings of each, the amorphous one of lowest energy was annealed by the learned potential PET-MAD. The amorphous ones were 4 from NEP89 and 1 from the NEP fitted to PBEsol. VASP, in r²SCAN+rVV10 without spin, then relaxed each glass's atoms at 0 K. Springs hindered gas molecules from forming while it was hot. The density is an input. So fast a quench leaves far more dangling bonds than a real film has, and the composition may really crystallise or unmix.", "remarks": ["Some of these results are doubtful; see the notes after them."], "cell": "Number 1 of 5. One cell's values scatter about the glass's.", "atoms_in_the_cell": {"C": 67, "H": 6, "Si": 34}, "structure": {"method": "A learned potential's quench, last relaxed in r²SCAN+rVV10 by our DFT code.", "cubic_cell_side_angstrom": 10.6, "positions_angstrom": {"C": [[7.29, 5.74, 5.74], [5.43, 9.74, 7.69], [10.45, 4.81, 7.14], [0.53, 0.66, 5.56], [0.33, 0.22, 4.29], [7.64, 0.93, 8.14], [0.74, 9.9, 8.86], [8.76, 10.58, 6.14], [7.17, 2.77, 3.3], [9.58, 2.62, 3.67], [1.36, 9.06, 7.98], [4.29, 5.98, 6.99], [6.69, 8.66, 5.76], [9.74, 7.57, 8.85], [8.89, 1.74, 8.49], [6.58, 1.74, 10.34], [6.17, 1.7, 3.02], [2.51, 1.17, 3.41], [9.81, 5.76, 4.13], [4.84, 1.8, 3.38], [7.63, 0.03, 7.05], [8.04, 7.85, 3.76], [4.96, 7.37, 6.83], [4.48, 3.16, 0.86], [8.61, 3.2, 9.04], [1.42, 6.97, 6.06], [5.44, 7.83, 5.46], [6.53, 0.92, 9.02], [9.02, 8.11, 2.68], [1.58, 3.97, 1.26], [7.75, 8.8, 4.74], [8.53, 2.53, 2.77], [5.61, 4.28, 8.79], [2.29, 8.16, 0.47], [6.7, 0.46, 2.41], [10.06, 1.54, 7.51], [3.83, 0.79, 3.06], [5.13, 7.36, 4.23], [6.12, 8.81, 1.57], [9.77, 10.01, 4.03], [9.31, 2.93, 4.98], [4.39, 8.66, 7.53], [9.07, 2.13, 1.42], [9.82, 9.29, 2.87], [5.1, 7.95, 1.21], [8.72, 9.84, 4.98], [0.99, 8.7, 0.54], [2.36, 3.88, 5.8], [5.4, 0.11, 8.74], [0.87, 2.0, 7.78], [4.3, 10.23, 2.37], [5.18, 2.13, 0.21], [5.68, 10.05, 2.14], [7.47, 4.58, 0.66], [5.23, 6.88, 0.29], [4.07, 6.51, 10.19], [4.32, 3.06, 3.94], [9.96, 0.7, 6.43], [1.48, 3.31, 2.42], [8.63, 9.76, 0.19], [2.0, 8.13, 5.36], [2.58, 1.48, 10.12], [7.33, 4.43, 6.33], [6.54, 9.73, 6.82], [2.75, 7.04, 10.33], [2.44, 4.38, 8.99], [1.21, 0.52, 3.09]], "H": [[0.04, 1.39, 10.34], [5.79, 7.71, 3.45], [9.23, 1.2, 9.39], [4.02, 8.4, 8.53], [7.49, 0.05, 3.06], [10.08, 3.1, 5.7]], "Si": [[7.06, 6.35, 0.07], [10.1, 9.01, 9.95], [4.11, 5.27, 8.81], [6.85, 3.52, 9.8], [10.45, 6.7, 2.72], [0.05, 5.79, 5.65], [6.97, 4.55, 2.47], [2.89, 5.68, 5.77], [6.9, 7.12, 6.91], [4.17, 0.95, 9.83], [7.88, 8.35, 1.09], [3.75, 6.25, 3.66], [7.91, 0.74, 0.8], [1.47, 5.92, 9.52], [1.36, 3.78, 7.49], [0.12, 1.99, 2.44], [8.24, 6.63, 8.72], [7.55, 2.96, 5.2], [2.14, 1.09, 6.45], [1.92, 7.86, 3.53], [3.49, 8.65, 1.81], [4.69, 4.29, 2.5], [2.67, 9.34, 6.71], [0.67, 7.33, 7.84], [5.55, 4.38, 7.03], [1.08, 1.04, 9.34], [2.44, 2.96, 4.02], [4.03, 2.91, 5.88], [0.85, 9.56, 2.12], [7.97, 6.01, 4.05], [9.1, 3.7, 0.25], [2.8, 3.25, 10.54], [0.25, 5.24, 0.78], [8.76, 4.55, 7.77]]}}, "density": {"method": "It's an input.", "g_per_cm3": 2.46}, "pressure": {"method": "The static pressure at that density, in r²SCAN+rVV10 by our DFT code.", "known_error": "It was within 1.5 GPa of VASP's in 19 films. It depends on the quench, and isn't a prediction of a deposited film's stress.", "gpa": -0.2}, "thermal_conductivity": {"method": "Calculated by the harmonic theory of Allen and Feldman, in r²SCAN+rVV10 without spin, by our plane-wave PAW DFT code. That relaxed the cell's atoms again at its volume, to 0.003 eV/Å, and found its force constants by perturbation theory, at 500 eV and the k-point (¼, ¼, ¼). They were interpolated to 4×4×4 wavevectors. The long-ranged forces of the Born charges are left out in this cell, where the filled and empty levels at that k-point, which may be a defect's, lie within 0.5 eV, and the levels there are smeared by 0.05 eV. A mode's diffusivity sums its couplings to the others by the heat flux, and we gave that sum's delta function a Gaussian's standard deviation of 1.8 meV, which is four spacings of the lower half of the modes. The modes have Bose–Einstein statistics, and the structure is frozen at every temperature. Anharmonicity, the long free paths of sound waves, any electrons' heat and a film's interfaces are left out.", "known_error": "It failed its check, and can read far too low. For 17 films of silicon nitride, silicon and carbon at room temperature, it gave a median 0.7 of the measured value, and 0.4 to 1.0 for eight in ten. It told them apart no better than one constant does. Hydrogenated silicon came out at a third of the measured value, and a bulk diamond-like carbon at under a tenth. Three carbon films read 0.8 to 1.5 at room temperature, and 0.4 to 0.9 at 100 K.", "cautions": ["Some of these results are doubtful; see the notes after them."], "at_300_k_w_per_m_k": 1.01, "along_x_y_and_z_at_300_k_w_per_m_k": [1.11, 0.968, 0.952], "by_temperature_w_per_m_k": {"100 K": 0.434, "150 K": 0.662, "200 K": 0.822, "250 K": 0.931, "300 K": 1.01, "400 K": 1.11, "500 K": 1.16, "600 K": 1.19}, "notes_on_the_results": {"cautions": ["In this cell, halving or doubling the Gaussian changes the value at 100 K by 14%."]}}, "notes_on_the_results": {"remarks": ["1 of the 6 melts ended with crystallites or stacked layers, and is left out."]}, "run_times": ["r²SCAN+rVV10 relaxation, perturbation theory and Allen–Feldman sums in our DFT code (107 atoms): 521 s on 16 vCPUs (AMD EPYC)."]}